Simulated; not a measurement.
{"formula": "FeCo5", "space_group": "Cmmm", "property": "orbital make-up of the electronic states", "method": {"name": "r²SCAN, with Löwdin's projections of the states", "program": "our DFT code", "known_error": "In our tests on 61 crystals, our DFT code and VASP agreed within 0.05 eV on a centre and 1 point on a share nine times in ten, but another choice of orbitals often changes a share by 10 to 60% of itself, and typically moves a centre by 0.1 eV, or by 0.3 for an early metal's d and 0.7 for a metal's p."}, "notes": ["Our DFT code projects the states on free atoms' orbitals, made orthogonal by Löwdin's method, and our own script averages over energy, so counts and shares are approximate.", "A shell's centre is the mean energy of the middle 80% of its filled states, over all its element's atoms, and its marks are the means around their 10% and 90% points. Its count includes its share of the bonds, so a formally empty shell has one too.", "Energies are from the Fermi level, and states are counted down to −12 eV. A shell may have gaps between its marks, so its centre is a mean and needn't be a level. Weight in a distant band can pull a mark far out, and the centre too.", "Densities of states are of both spins, and are converged to about 5%, except beside narrow peaks and in dips. Those at the Fermi level are averaged over about 0.1 eV, so beside a steep edge they take in its tail.", "The rest of the states lies in shells that aren't named, such as most elements' outer s, or in no orbital, as between the atoms. Most metals' empty p shells aren't projected on, so their neighbours' counts and shares take in part of that weight.", "The remaining notes are on the crystal's structure and ground state.", "r²SCAN puts the magnetic metals Cr, Fe and Co too low in energy beside many of their compounds, so one that has been made can seem unstable, most of all where that element is among its competing phases.", "r²SCAN can give a metal moments that are too large, or that the real one lacks, and can choose the wrong order."], "structure": {"cell": {"a": 3.508, "b": 10.685, "c": 3.518}, "sites": [["Fe", "2a", 0, 0, 0], ["Co", "2c", 0.5, 0, 0.5], ["Co", "4i", 0, 0.3293, 0], ["Co", "4j", 0, 0.1695, 0.5]], "relaxed_in": "r²SCAN", "starting_structure": "a calculated one from the Alexandria database"}, "values": {"filled_shells": {"Fe 3d": {"electrons_per_atom": 6.7, "centre_eV": -3.11, "lower_mark_eV": -5.2, "upper_mark_eV": -1.1}, "Co 3d": {"electrons_per_atom": 7.8, "centre_eV": -2.84, "lower_mark_eV": -5.0, "upper_mark_eV": -1.0}}, "states_at_the_fermi_level_per_eV_per_atom": 0.57, "mean_states_per_eV_per_atom_in_ranges_from_the_fermi_level": {"−1.5 to 0 eV": 1.02, "−0.3 to 0 eV": 0.57, "0 to 0.3 eV": 0.69, "0 to 1.5 eV": 1.01}, "shares_at_the_fermi_level_percent": {"Co 3d": 73, "Fe 3d": 10, "the rest": 17}, "states_at_the_fermi_level_per_eV_per_atom_of_its_element": {"Fe 3d": 0.36, "Co 3d": 0.5}}, "ground_state": {"method": "r²SCAN", "program": "our DFT code", "energy_above_hull_meV_per_atom": 59, "magnetic_order": "ferromagnetic"}, "notes_on_the_results": {"notes": ["Within 1.5 eV of the Fermi level the density of states, per eV and atom and averaged over about 0.1 eV, is highest (1.91) at the lower end of that range. Within 1.5 eV of the Fermi level it is lowest (0.55) at −0.10 eV."]}, "run_times": {"this_property": ["Our DFT code, r²SCAN single point with density of states (6 atoms, 1,210 k-points, 7,600-point k-mesh for the density of states, spin-polarised): 49 s on 16 vCPUs (AMD EPYC)."]}}